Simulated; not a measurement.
{"series": "Capture at the levels of C_Si–C_Si in silicon", "what_changes": "the charge", "about": "These values are gathered from the members' own records, and the series may have further members that aren't given here. A pair of members is compared in the methods that have both. The methods disagree on it if two put it in opposite orders, each by more than any stated margin, and it's otherwise too close to tell if one is within that margin. Signs are counted likewise. A percentage is null where the mean size is within the margin. Agreement between methods doesn't show that they're right.", "quantities": [{"quantity": "the level above the valence band, in eV", "methods_and_checks": ["DFT, in supercells of 120 to 224 sites, with the screened hybrid HSE06, r²SCAN with 1/ε∞ of exact exchange (DD-r²SCAN), the middle-range hybrid HISS and plain r²SCAN. Each has its own band edges and its own curves, along the line between the two charges' minima. A small v is a vacancy. HSE06's levels passed their lab check, missing 55 measured ones, mostly in Si, Ge and GaN, by 0.13 eV on average (10% of the gap), while HISS's and r²SCAN's failed it. HSE06's differences within a host missed by 0.14 eV, nearly their own mean size, its only three in oxides were about 0.4 eV too shallow, and no gate oxide or silicon nitride was checked."], "members": [{"member": "(0/-1)", "note": "Its own record has further notes.", "HSE06": 0.55, "DD-r²SCAN": 0.56, "HISS": 0.81, "r²SCAN": 0.33}, {"member": "(-1/-2)", "note": "Its own record has further notes.", "HSE06": 0.95, "DD-r²SCAN": 0.96, "HISS": 1.22, "r²SCAN": 0.74}], "agreement": {"margin": 0.03, "all methods": {"on_each_member's_sign": {"disagree": 0}, "on_each_pair's_order": {"disagree": 0}}, "DD-r²SCAN against HSE06": {"on_each_member's_sign": {"disagree": 0}, "on_each_pair's_order": {"disagree": 0}, "mean_difference": 0.01, "mean_absolute_difference_as_percent_of_the_mean_size": 1.3, "mean_absolute_difference_in_changes_between_members_as_percent_of_their_mean_size": 0.0}, "HISS against HSE06": {"on_each_member's_sign": {"disagree": 0}, "on_each_pair's_order": {"disagree": 0}, "mean_difference": 0.265, "mean_absolute_difference_as_percent_of_the_mean_size": 35.3, "mean_absolute_difference_in_changes_between_members_as_percent_of_their_mean_size": 2.5}, "r²SCAN against HSE06": {"on_each_member's_sign": {"disagree": 0}, "on_each_pair's_order": {"disagree": 0}, "mean_difference": -0.215, "mean_absolute_difference_as_percent_of_the_mean_size": 28.7, "mean_absolute_difference_in_changes_between_members_as_percent_of_their_mean_size": 2.5}}}, {"quantity": "the mean of the two charges' relaxation energies, in eV", "methods_and_checks": ["DFT, in supercells of 120 to 224 sites, with the screened hybrid HSE06, r²SCAN with 1/ε∞ of exact exchange (DD-r²SCAN), the middle-range hybrid HISS and plain r²SCAN. Each has its own band edges and its own curves, along the line between the two charges' minima. A small v is a vacancy. These missed their lab check: 20 in HSE06, mostly in GaN, were too large by 0.17 eV on average (53% of their mean), as an offset and not a factor, though changes within a host were good to 28%."], "members": [{"member": "(0/-1)", "note": "Its own record has further notes. In HSE06, DD-r²SCAN, HISS and r²SCAN C_Si–C_Si(-1) changes its electronic state on the way to the conduction band, probably as its remaining hole hops to the carrier's atom.", "HSE06": 0.09, "DD-r²SCAN": 0.08, "HISS": 0.14, "r²SCAN": 0.05}, {"member": "(-1/-2)", "note": "Its own record has further notes.", "HSE06": 0.12, "DD-r²SCAN": 0.12, "HISS": 0.17, "r²SCAN": 0.09}], "agreement": {"margin": 0.03, "all methods": {"on_each_member's_sign": {"disagree": 0}, "on_each_pair's_order": {"agree": 0, "disagree": 0}}, "DD-r²SCAN against HSE06": {"on_each_member's_sign": {"disagree": 0}, "on_each_pair's_order": {"agree": 0, "disagree": 0}, "mean_difference": -0.005, "mean_absolute_difference_as_percent_of_the_mean_size": 4.8, "mean_absolute_difference_in_changes_between_members_as_percent_of_their_mean_size": null}, "HISS against HSE06": {"on_each_member's_sign": {"disagree": 0}, "on_each_pair's_order": {"agree": 0, "disagree": 0}, "mean_difference": 0.05, "mean_absolute_difference_as_percent_of_the_mean_size": 47.6, "mean_absolute_difference_in_changes_between_members_as_percent_of_their_mean_size": null}, "r²SCAN against HSE06": {"on_each_member's_sign": {"disagree": 0}, "on_each_pair's_order": {"agree": 0, "disagree": 0}, "mean_difference": -0.035, "mean_absolute_difference_as_percent_of_the_mean_size": 33.3, "mean_absolute_difference_in_changes_between_members_as_percent_of_their_mean_size": null}}}, {"quantity": "the classical barrier to capturing an electron, in eV, where the level is in the gap and the curves give one under 2.5", "methods_and_checks": ["DFT, in supercells of 120 to 224 sites, with the screened hybrid HSE06, r²SCAN with 1/ε∞ of exact exchange (DD-r²SCAN), the middle-range hybrid HISS and plain r²SCAN. Each has its own band edges and its own curves, along the line between the two charges' minima. A small v is a vacancy. These missed their lab check: half of 16 in HSE06 were 0.12 to 2.3 eV where the measured activation energy is under 0.09, so a high one doesn't show that the real capture is slow."], "members": [{"member": "(0/-1)", "note": "Its own record has further notes. HSE06's is over 0.8. DD-r²SCAN's and HISS's rest on an extended curve. In HSE06, DD-r²SCAN and HISS C_Si–C_Si(-1) changes its electronic state on the way to the conduction band, probably as its remaining hole hops to the carrier's atom."}, {"member": "(-1/-2)", "note": "Its own record has further notes.", "HSE06": 0.01, "DD-r²SCAN": 0.01, "HISS": 0.0, "r²SCAN": 0.01}]}, {"quantity": "the classical barrier to capturing a hole, in eV, where the level is in the gap and the curves give one under 2.5", "methods_and_checks": ["DFT, in supercells of 120 to 224 sites, with the screened hybrid HSE06, r²SCAN with 1/ε∞ of exact exchange (DD-r²SCAN), the middle-range hybrid HISS and plain r²SCAN. Each has its own band edges and its own curves, along the line between the two charges' minima. A small v is a vacancy. These missed their lab check: half of 16 in HSE06 were 0.12 to 2.3 eV where the measured activation energy is under 0.09, so a high one doesn't show that the real capture is slow."], "members": [{"member": "(0/-1)", "note": "Its own record has further notes. HSE06's, DD-r²SCAN's, HISS's and r²SCAN's rest on an extended curve."}, {"member": "(-1/-2)", "note": "Its own record has further notes. HSE06's, HISS's and r²SCAN's rest on an extended curve."}]}]}